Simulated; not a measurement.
{"formula": "ZnSnP2", "space_group": "I-42d", "property": "the optical frequencies, with the atoms that move in each", "method": {"name": "lattice dynamics at Γ, starting from the crystal as relaxed in OFR2", "program": "VASP 6.6.1", "run_in": "OFR2", "as_run": ["VASP calculated the vibrations at Γ from displacements in OFR2, for the relaxed crystal."], "in_general": "The harmonic frequencies at the zone centre of the primitive cell are calculated in the ground state's own method and magnetic order, for a metal or an insulator. They leave out the longitudinal shift, anharmonicity and the rest of the zone, so they can't show that a crystal is stable. Against 15 or more crystals' measurements, r²SCAN's and HSE06's highest frequency was typically 2 or 3% off, more if soft. Our DFT code gives the force constants, or VASP the forces on displaced atoms, from which our own scripts take them. The scripts impose the crystal's symmetry and the acoustic sum rule, and find the modes."}, "notes": ["VASP calculated the vibrations at Γ from displacements in OFR2, for the relaxed crystal."], "values": {"lowest_optical_vibration_at_Γ_in_cm⁻¹": 81, "highest_vibration_at_Γ_without_the_longitudinal_shift_in_cm⁻¹": 352}, "structure": {"cell": {"a": 5.626, "c": 11.289}, "sites": [["Zn", "4a", 0, 0, 0], ["Sn", "4b", 0, 0, 0.5], ["P", "8d", 0.2264, 0.25, 0.125]], "relaxed_in": "OFR2", "starting_structure": "a calculated one from the Materials Project"}, "notes_on_the_results": {"notes": ["Optical vibrations at Γ in cm⁻¹, each with the element that has the largest share of its kinetic energy: 81 (×2, 47% Sn), 97 (51% Zn), 101 (49% Sn), 112 (×2, 46% Zn), 174 (×2, 67% Zn), 201 (55% Zn), 301 (100% P), 302 (100% P), 313 (×2, 77% P), 316 (73% P), 324 (×2, 81% P), 331 (×2, 85% P), 332 (100% P), 350 (88% P), 352 (88% P). In a polar crystal these are the transverse frequencies.", "Each element's frequency in cm⁻¹, if one of its atoms moved in every primitive cell, all in step, with the other atoms held, as a root mean square over sites and directions: Zn 167, Sn 161 and P 303. The root mean square of all the frequencies at Γ, with the three acoustic ones as zero, is 243 cm⁻¹."]}, "run_times": {"this_calculation": ["VASP, OFR2 forces in one displaced cell for Γ phonons, 12 runs (8 atoms, 147 k-points): 96 s to 3.3 min each on 16 vCPUs, summing to 27 min."]}}